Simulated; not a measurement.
{"formula": "CsLiBr2", "space_group": "P4/nmm", "property": "Seebeck coefficient against doping and temperature", "of": {"carriers": "holes"}, "method": {"name": "Boltzmann equation at a constant relaxation time, on r²SCAN's bands with spin–orbit coupling and without rVV10", "program": "The DFT code and BoltzTraP2 26.3.1", "known_error": "In our only tests with gaps over 1 eV in r²SCAN, on three oxides and TiCoSb, whose gaps reach 2.2 eV, it fell short of all 14 measured coefficients, typically by a third. Our checks add no k-points between the lines that a note describes, so a value can occasionally be off by several times what they show, above all where many bands cross near an edge, as in a supercell."}, "notes": ["Each mass is that of one parabolic band with as many holes and the same conductivity or Seebeck coefficient.", "While one sign of carrier conducts, the coefficient depends on how the relaxation time changes with energy, and not on its length. The second set of values has scattering in proportion to the density of states, which in doped crystals missed measurements by more, nearly always falling short, and sometimes had the wrong sign.", "The highest power factor is sought among the dopings of 10¹⁷ to 10²¹ per cm³ that give the coefficient the carriers' own sign, and leave the Fermi level within 0.5 eV of the gap.", "Doping only moves the Fermi level in the static crystal's bands, which is crude at 10²¹ per cm³. Phonon drag and polarons are left out, and whether the crystal can be so doped or so heated isn't calculated.", "The remaining notes are on the crystal's structure and ground state.", "The gap of a halide in r²SCAN+rVV10 is typically 25 to 35% too narrow, by our tests."], "caution": "Some of these results are doubtful; see the notes after them.", "values": {"net_doping_per_cm3": [1e+18, 1e+19, 1e+20, 1e+21], "seebeck_coefficient_microvolt_per_K": {"300 K": [648, 450, 252, 79], "600 K": [716, 518, 320, 130], "900 K": [753, 554, 356, 161]}, "seebeck_coefficient_with_scattering_by_density_of_states_microvolt_per_K": {"300 K": [633, 435, 236, 45], "600 K": [686, 488, 289, 95], "900 K": [720, 522, 324, 127]}, "seebeck_coefficient_by_axis_microvolt_per_K": {"a": {"300 K": [648, 450, 252, 79], "600 K": [716, 518, 320, 130], "900 K": [752, 554, 356, 160]}, "c": {"300 K": [null, null, null, null], "600 K": [null, null, null, null], "900 K": [null, null, null, null]}}, "conductivity_over_relaxation_time_1e18_per_ohm_m_s": {"300 K": [0.029, 0.29, 2.9, 26], "600 K": [0.026, 0.26, 2.5, 23], "900 K": [0.022, 0.22, 2.1, 19]}, "conductivity_over_relaxation_time_by_axis_1e18_per_ohm_m_s": {"a": {"300 K": [0.043, 0.43, 4.3, 39], "600 K": [0.038, 0.38, 3.8, 34], "900 K": [0.032, 0.32, 3.2, 29]}, "c": {"300 K": [null, null, null, null], "600 K": [null, null, null, null], "900 K": [null, null, null, null]}}, "fermi_level_below_the_valence_band_top_eV": {"300 K": [-0.14, -0.08, -0.02, 0.09], "600 K": [-0.33, -0.21, -0.08, 0.07], "900 K": [-0.53, -0.35, -0.17, 0.04]}, "conductivity_mass_in_electron_masses": {"300 K": [0.98, 0.98, 0.99, 1.1], "600 K": [1.1, 1.1, 1.1, 1.2], "900 K": [1.3, 1.3, 1.3, 1.5]}, "seebeck_mass_in_electron_masses": {"300 K": [3.3, 3.3, 3.2, 2.8], "600 K": [2.8, 2.8, 2.8, 2.5], "900 K": [2.5, 2.5, 2.5, 2.2]}, "highest_power_factor_over_relaxation_time_1e10_W_per_m_K2_s": {"300 K": 22, "600 K": 42, "900 K": 50}, "doping_at_that_power_factor_per_cm3": {"300 K": 3e+20, "600 K": 6e+20, "900 K": 7e+20}, "seebeck_coefficient_at_that_power_factor_microvolt_per_K": {"300 K": 163, "600 K": 172, "900 K": 186}, "gap_of_these_bands_eV": 5.08}, "structure": {"origin_choice": 2, "cell": {"a": 5.135, "c": 9.798}, "sites": [["Cs", "2c", 0.25, 0.25, 0.2982], ["Li", "2c", 0.25, 0.25, 0.9157], ["Br", "2a", 0.75, 0.25, 0], ["Br", "2c", 0.25, 0.25, 0.6627]], "relaxed_in": "r²SCAN+rVV10", "starting_structure": "a calculated one from the Materials Project"}, "ground_state": {"method": "r²SCAN+rVV10", "program": "dft", "energy_above_hull_meV_per_atom": 1, "magnetic_order": "none"}, "notes_on_the_results": {"notes": ["The bands have a gap of 5.08 eV, against a gap of 5.10 eV without spin–orbit coupling. Without spin–orbit coupling the ground state has a narrower gap, of 4.99 eV, but these bands' own was kept.", "Within 0.3 eV of their top, the valence bands have maxima at M (one valley, shared by 2 bands), at Γ (one valley, 0.13 eV lower) and at Γ (one valley, 0.26 eV lower). Valleys with a barrier of under 15 meV between them count as one. Where two bands cross, the interpolation can make the crossing look like a valley.", "The sums count the calculated bands' states within 1.2 eV of the band edges, with BoltzTraP2's limit on the Fermi function's argument (fd._FD_XMAX) set to 60. For the second set, our script finds the mean squared velocity at each energy in bins of 0.005 meV, on up to eight randomly shifted k-meshes.", "BoltzTraP2 interpolated the bands from 329 k-points that symmetry leaves distinct, and misses further points near the edges by about 1 meV. The crystal's lattice planes lie up to 9.8 Å apart, so each k-point near a band edge was put on a line of 12 across the zone, at right angles to those planes. As a check, the sums were repeated with lines of half as many, and with a Fourier series that is smoother from one line to the next, each time with other random shifts. That changes the given tables of Seebeck coefficients and conductivities by 5% or less, with a coefficient's size taken as at least 86 μV/K and at most 500. Any that it changes by over 5%, or doesn't give, is null, as is an axis's coefficient wherever its conductivity is. So is any mass or power factor that rests on one, or itself changes by over 10%, or whose best doping isn't settled.", "The values without an axis are for grains of all orientations side by side. It can conduct under 5% as well along c as it does at best, so the coefficient there is of little use."]}, "run_times": {"this_property": ["r²SCAN single point, 2 runs (8 atoms): 6 s (75 k-points) and 9 s (150 k-points) on 4 vCPUs (AMD EPYC).", "r²SCAN single point with band energies, 3 runs (8 atoms, 75 k-points): from 7 s (bands at 12 k-points) to 10 s (bands at 43 k-points) on 4 vCPUs (AMD EPYC), summing to 24 s.", "r²SCAN+SOC single point with band energies, 3 runs (8 atoms, 75 k-points): from 8 s (bands at 24 k-points) to 16 s (bands at 117 k-points) on 16 vCPUs (AMD EPYC), summing to 38 s.", "r²SCAN+SOC single point with band energies (8 atoms, 75 k-points, bands at 135 k-points): 2.1 min on 4 vCPUs (Intel Xeon).", "BoltzTraP2, band interpolation and Boltzmann transport, 3 runs (8 atoms, 14 bands): from 12 s to 14 s (both of those: 329 irreducible k-points) on 4 vCPUs (AMD EPYC), summing to 39 s.", "BoltzTraP2, band interpolation and search for valleys (8 atoms, 14 bands, 200 irreducible k-points): 2 s on 4 vCPUs (Intel Xeon).", "Together these used 24 vCPU-minutes."]}}